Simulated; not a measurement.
{"formula": "CaPd2", "space_group": "Fd-3m", "property": "core-level binding energy in X-ray photoemission", "of": {"line": "Ca 2p3/2"}, "method": {"name": "HSE06 without the valence electrons' spin–orbit coupling, with a core electron lifted to the Fermi level on one atom in a supercell of 48 atoms, and the valence electrons relaxed (ΔSCF)", "program": "dft", "known_error": "In our tests without moments, this calculation in HSE06 missed 25 measured lines of B to Ti by 0.45 eV on average, mostly on the low side."}, "notes": ["The energies are the calculation's own, with no measured line to set their scale. In the supercell, the DFT code's search for a lower state of the electrons was off. Satellites, vibrations and surfaces are left out."], "caution": "The crystal's structure or ground state is in some doubt; see the notes after the results.", "values": {"binding_energy_from_the_fermi_level_eV": 345.34, "counted_from": "the Fermi level"}, "structure": {"origin_choice": 2, "cell": {"a": 7.669}, "sites": [["Ca", "8a", 0.125, 0.125, 0.125], ["Pd", "16d", 0.5, 0.5, 0.5]], "relaxed_in": "r²SCAN", "starting_structure": "a calculated one from the Materials Project"}, "ground_state": {"method": "r²SCAN", "program": "dft", "energy_above_hull_meV_per_atom": 0, "magnetic_order": "none"}, "notes_on_the_results": {"notes": ["The same calculation in plain r²SCAN gives 347.67 eV. Part of that difference is the core's own, and alike in all of the element's crystals.", "The energies include −0.06 eV, by which a finer search of the k-points moves their zero in the ground state's own functional.", "The remaining notes are on the crystal's structure and ground state.", "Learned potentials relaxed some other structures of this formula and put them higher, and DFT didn't calculate them, so one may still be lower."]}, "run_times": {"this_property": ["HSE06 single point (6 atoms, 6×6×6 k-mesh): 27 s on 16 vCPUs (Intel Xeon).", "HSE06 ΔSCF core-level binding energy from a ground state and a spin-polarised core-hole run (48 atoms, 3×3×3 k-mesh): 26 min on 32 vCPUs (Intel Xeon).", "r²SCAN single point (6 atoms, 6×6×6 k-mesh): 3 s on 4 vCPUs (Intel Xeon).", "r²SCAN ΔSCF core-level binding energy from a ground state and a spin-polarised core-hole run (48 atoms, 3×3×3 k-mesh): 83 s on 16 vCPUs (AMD EPYC).", "Together these used 14 vCPU-hours."]}}